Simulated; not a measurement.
{"formula": "BaCeCuTe3", "space_group": "Cmcm", "property": "a calculation that gave no result", "of": {"calculation": "a calculation of effective masses"}, "method": {"name": "a calculation of effective masses, for the crystal as relaxed in r²SCAN+rVV10", "program": "dft"}, "notes": ["The remaining notes are on the crystal's structure and ground state.", "r²SCAN leaves the 4f electron of trivalent Ce at the Fermi level, which can make an insulator a metal. A partly filled 4f shell has several states in r²SCAN, and a calculation can end in one that is up to 0.1 eV per atom above the lowest.", "Beside the open 4f shell of trivalent Ce, Eu or Yb, the gap in r²SCAN+rVV10 usually opens at the 4f levels, and was 4 to 8 times too narrow in our tests on five oxides.", "r²SCAN+rVV10 can choose the wrong magnetic order, or give one to a crystal that really has none."], "caution": "The crystal's structure or ground state is in some doubt; see the notes after the results.", "structure": {"cell": {"a": 4.503, "b": 14.785, "c": 11.756}, "sites": [["Ba", "4c", 0, 0.2527, 0.25], ["Ce", "4a", 0, 0, 0], ["Cu", "4c", 0, 0.5338, 0.25], ["Te", "4c", 0, 0.931, 0.25], ["Te", "8f", 0, 0.359, 0.5699]], "relaxed_in": "r²SCAN+rVV10", "starting_structure": "a calculated one from the Open Quantum Materials Database"}, "ground_state": {"method": "r²SCAN+rVV10", "program": "dft", "energy_above_hull_meV_per_atom": 0, "magnetic_order": "antiferromagnetic", "kind_of_order_is_decided_in_this_method": false}, "notes_on_the_results": {"notes": ["The electrons settled in another state when the bands were calculated.", "The remaining notes are on the crystal's structure and ground state.", "The magnetic order is undecided, since the states that were compared may fill their orbitals differently."]}, "run_times": {"this_calculation": ["r²SCAN+rVV10 single point with band energies, 5 runs (12 atoms, 120 k-points, bands at 43 k-points, spin-polarised): 2.5 to 11 min each on 16 vCPUs, summing to 30 min."]}}